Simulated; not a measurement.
{"formula": "BaBiO2(NO3)", "space_group": "Cm", "property": "orbital make-up of the electronic states", "method": {"name": "r²SCAN, with Löwdin's projections of the states", "program": "our DFT code", "known_error": "In our tests on 61 crystals, our DFT code and VASP agreed within 0.05 eV on a centre and 1 point on a share nine times in ten, but another choice of orbitals often changes a share by 10 to 60% of itself, and typically moves a centre by 0.1 eV, or by 0.3 for an early metal's d and 0.7 for a metal's p."}, "notes": ["Our DFT code projects the states on free atoms' orbitals, made orthogonal by Löwdin's method, and our own script averages over energy, so counts and shares are approximate.", "A shell's centre is the mean energy of the middle 80% of its filled states, over all its element's atoms, and its marks are the means around their 10% and 90% points. Its count includes its share of the bonds, so a formally empty shell has one too.", "What a shell has below the lowest energy that is counted, as in the 2s bands of N, O and F, is left out, so its count can be short.", "Energies are from the valence-band top, and states are counted down to −12 eV, or −17 for Ba 5p and Bi 6s. A shell may have gaps between its marks, so its centre is a mean and needn't be a level. Weight in a distant band can pull a mark far out, and the centre too.", "The shares of the highest filled and the lowest empty state are means over any states that are degenerate with them. Those within 0.3 eV can differ, since a flatter band nearby can outweigh that state.", "The rest of the states lies in shells that aren't named, such as most elements' outer s, or in no orbital, as between the atoms. Most metals' empty p shells aren't projected on, so their neighbours' counts and shares take in part of that weight.", "The empty d shell of Ba is projected on for the shares, and not for the counts.", "The d shell of Ba is wide enough to take in part of the neighbours' states, so its weight in the filled states can be too high.", "These states are calculated without spin–orbit coupling, which would split Ba 5p and Bi 6p."], "structure": {"cell": {"a": 5.741, "b": 15.434, "c": 6.007, "beta": 90.62}, "sites": [["Ba", "4b", 0, 0.1521, 0], ["Bi", "4b", -0.0065, 0.3138, 0.4985], ["N", "2a", 0.4594, 0, 0.0297], ["N", "2a", 0.9763, 0, 0.5332], ["O", "2a", 0.0717, 0, 0.7238], ["O", "2a", 0.2788, 0, 0.1454], ["O", "4b", 0.0472, 0.4293, 0.972], ["O", "4b", 0.2421, 0.2496, 0.7216], ["O", "4b", 0.2443, 0.2515, 0.2758], ["O", "4b", 0.4291, 0.4295, 0.4418]], "relaxed_in": "r²SCAN", "starting_structure": "a calculated one from the Alexandria database"}, "values": {"filled_shells": {"Ba 5p": {"electrons_per_atom": 5.9, "centre_eV": -10.86, "lower_mark_eV": -11.4, "upper_mark_eV": -9.5}, "Bi 6s": {"electrons_per_atom": 1.6, "centre_eV": -8.22, "lower_mark_eV": -9.9, "upper_mark_eV": -1.7}, "Bi 6p": {"electrons_per_atom": 1.5, "centre_eV": -2.86, "lower_mark_eV": -4.6, "upper_mark_eV": -0.8}, "N 2p": {"electrons_per_atom": 1.8, "centre_eV": -8.99, "lower_mark_eV": -9.5, "upper_mark_eV": -8.5}, "O 2p": {"electrons_per_atom": 4.8, "centre_eV": -3.25, "lower_mark_eV": -9.1, "upper_mark_eV": -1.0}}, "shares_within_0.3_eV_of_the_valence_band_top_percent": {"O 2p": 70, "Bi 6s": 13, "Bi 6p": 13, "Ba 5d": 2, "the rest": 3}, "shares_within_0.3_eV_of_the_conduction_band_bottom_percent": {"O 2p": 52, "N 2p": 37, "Ba 5d": 4, "Bi 6p": 3, "the rest": 4}, "shares_of_the_highest_filled_state_percent": {"O 2p": 73, "Bi 6s": 13, "Bi 6p": 10, "the rest": 3}, "shares_of_the_lowest_empty_state_percent": {"O 2p": 47, "N 2p": 34, "Bi 6p": 12, "Ba 5d": 2, "the rest": 5}}, "ground_state": {"method": "r²SCAN", "program": "our DFT code", "energy_above_hull_meV_per_atom": 0, "magnetic_order": "none"}, "notes_on_the_results": {"notes": ["The highest energy at which Ba 5p holds most of the states is −10.30 eV, and the next band begins 0.30 eV above that.", "The remaining notes are on the crystal's structure and ground state.", "Without spin–orbit coupling, a wide gap in r²SCAN of an oxide of Bi is typically within about 10% of the measured edge of absorption."]}, "run_times": {"this_property": ["Our DFT code, r²SCAN single point with density of states, 2 runs (16 atoms, 100 k-points, 1,089-point k-mesh for the density of states): 60 to 79 s each on 16 vCPUs (AMD EPYC).", "Of these, the runs added for the analysis of the shells (methods run: r²SCAN) used 21 vCPU-minutes.", "Of these, the runs added for the analysis of the band edges (methods run: r²SCAN) used 16 vCPU-minutes.", "A calculation may also rest on runs that weren't added for it."]}}